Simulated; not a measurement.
{"material": "amorphous SiO₂/largely crystalline HfO₂ with an oxide layer of 75% Zr and 25% Y", "family": "dipole layers between amorphous silica and largely crystalline hafnia", "design": {"dopant": "Y", "codopant": "Zr", "share": 75}, "added_cations_1e14_per_cm2": {"Y": 1.81, "Zr": 5.44}, "method": "Learned potentials made this structure. NEP89 quenched the two films, and PET-MAD relaxed them, and then, with every mass set to 25 u, melted the middle of the stack at 5000 K, held it at 3200 K for 4.5 ps, cooled it to 1400 K in 9 ps and then to 100 K, and relaxed it. r²SCAN at 500 eV (PAW, Γ point, dipole correction) then relaxed it for up to 12 steps, towards 0.12 eV/Å. Atoms tagged 0 stayed where the potentials put them, and those tagged 2 moved as one body. The undoped stacks' and crystalline oxides' values were calculated beforehand in the DFT code, with the same PAW files. A threshold shift is the vacuum step of a blank, which is the same stack with a layer of HfO₂, less this stack's.", "check_against_measurements": "This method missed its check: for six elements, differences between mean shifts were 0.32 V off, where 0.25 was allowed and predicting no change gives 0.44. That supports a large change's direction, and not its size. The other quantities are unchecked. Measured with Y alone, in other stacks: −0.14 V for 0.1 nm of its oxide, and −0.22 V for 0.7 nm (Zheng et al., IEEE Transactions on Electron Devices, 2022). No measured shift was compared for Zr.", "limits": "There is no silicon channel, gate metal or fixed charge, and the layer was put at the interface by hand. The potentials have no explicit long-range electrostatics. PET-MAD's energies favour large dipoles more than r²SCAN's do, so it probably exaggerates differences between layers. The slab's free faces can set its gap. The melt's height is fixed by an assumed volume for each oxide, which the added thickness mostly repeats.", "note": "This is one small glass. Its step scatters from glass to glass by 0.6 to 1.2 V, depending on the layer, so only the mean of many is a prediction. A state's shares are as the DFT code divides it among the atoms, and another division would give other shares.", "zero_of_the_shifts": "The blank only adds HfO₂ to HfO₂, which should shift nothing, yet its vacuum step lies 0.26 ± 0.05 V from that of the stack with no layer, for an unknown cause. So the zero of these shifts is unsure by about that much, and those from the blank were mostly more negative than the measured ones. This layer's mean shift is negative from the blank and positive from the stack with no layer, so the calculation doesn't show which way it moves a threshold.", "threshold_shift_of_all_cells_V": {"mean": -0.12, "standard_error": 0.061, "cells": 127, "mean_from_the_stack_with_no_layer": 0.141}, "r2SCAN": {"vacuum_step_hafnia_less_silica_eV": -1.798, "slab_gap_eV": 3.818, "highest_filled_state_shares": {"Si": 0.0, "O": 0.95, "Hf": 0.03, "Y": 0.01, "Zr": 0.01}, "lowest_empty_state_shares": {"Si": 0.01, "O": 0.37, "Hf": 0.17, "Y": 0.01, "Zr": 0.44}, "threshold_shift_V": 0.947, "largest_force_left_eV_per_angstrom": 0.109, "dopants": {"Y": {"effective_coordination_number": 5.17, "oxygen_bond_angstrom": 2.22, "share_of_its_oxygens_on_Si": 0.27, "share_of_its_oxygens_on_Hf": 0.73}, "Zr": {"effective_coordination_number": 4.58, "oxygen_bond_angstrom": 2.042, "share_of_its_oxygens_on_Si": 0.21, "share_of_its_oxygens_on_Hf": 0.67}}, "Si_O_Si_bridges": 44, "oxygens_on_one_Si": 8, "O_O_bonds": 0}, "structure_from_the_learned_potentials": {"cell_angstrom": [10.5, 10.5, 29.0], "elements": "Si O Si O O O O O O Si O O O O Si Si O Si O Si O O O O Si O Si Si O O Si O O Si Si Si O O O Si O Si O O O Si Si Si Si O O O O O O O O O O O Si Si O O Si O O Si O O O O O O O Hf Hf O O Hf O O O Hf O O Hf O Hf O O Hf O Hf O O Hf Hf O O Hf O O Hf O O O O Hf Hf Hf O O O O O Hf O Hf O O O O O O O O Hf Hf O O O Hf Hf Hf O O O O O O Hf Hf O O Y O O O Y Zr O O Zr O O O Zr Zr O O O O Zr O O Zr", "tags": "00010100001101010001111001111001111101100101001000011001000111011110001111212111112121212121211111221211212122221112212222211211122122121222122211111111111111111111111", "positions_angstrom": [[9.522, 5.212, 6.297], [1.116, 10.161, 7.508], [8.882, 2.516, 6.291], [1.337, 4.763, 16.456], [2.77, 6.05, 5.465], [8.084, 7.494, 12.899], [8.828, 3.955, 5.514], [6.67, 3.954, 8.863], [2.35, 8.626, 5.583], [1.227, 9.735, 5.918], [10.081, 2.68, 14.825], [9.648, 5.513, 12.295], [7.623, 1.512, 6.024], [4.693, 8.227, 10.038], [9.323, 7.994, 6.237], [3.378, 4.426, 9.032], [2.025, 3.406, 5.203], [4.542, 7.228, 8.748], [2.175, 1.933, 7.253], [2.954, 0.335, 10.93], [8.561, 1.212, 10.558], [0.796, 1.818, 9.436], [2.515, 1.827, 11.406], [5.944, 7.46, 7.929], [6.15, 8.318, 6.549], [3.539, 7.828, 14.298], [9.311, 7.06, 11.946], [10.043, 8.031, 9.336], [2.834, 0.249, 9.315], [8.635, 5.38, 7.665], [1.447, 2.0, 5.796], [6.892, 9.789, 10.27], [6.024, 2.296, 10.831], [7.158, 8.686, 13.54], [9.441, 4.06, 11.594], [1.446, 2.773, 10.605], [1.71, 0.561, 5.075], [4.232, 3.094, 9.211], [3.796, 5.312, 13.449], [3.375, 7.465, 6.033], [9.518, 6.581, 5.455], [5.508, 9.284, 10.947], [7.717, 8.217, 6.129], [4.223, 5.77, 9.393], [3.365, 7.484, 7.659], [2.111, 4.739, 6.179], [1.449, 8.211, 11.433], [8.258, 4.146, 8.64], [6.875, 0.624, 7.19], [3.033, 4.495, 7.474], [9.944, 7.774, 7.743], [5.965, 8.876, 12.443], [0.317, 3.231, 11.651], [5.924, 9.937, 6.642], [8.842, 2.826, 7.888], [9.613, 9.518, 9.769], [4.935, 7.755, 5.578], [0.576, 4.932, 6.677], [10.242, 9.147, 5.549], [1.075, 7.86, 9.88], [8.296, 10.435, 9.652], [5.771, 2.676, 9.314], [5.98, 1.523, 8.182], [9.086, 7.113, 10.321], [2.847, 6.623, 13.477], [8.949, 4.264, 10.089], [8.122, 10.052, 13.646], [1.67, 0.915, 8.406], [10.326, 1.927, 5.919], [8.086, 10.448, 8.035], [2.08, 4.141, 9.977], [2.52, 7.136, 11.964], [3.306, 9.478, 19.469], [5.39, 0.32, 16.391], [1.443, 4.592, 23.92], [1.725, 10.122, 17.935], [8.448, 6.038, 22.39], [8.393, 3.335, 12.623], [1.51, 0.922, 20.27], [1.563, 4.758, 18.57], [10.216, 8.452, 15.841], [3.457, 3.912, 18.783], [6.691, 2.202, 21.914], [10.369, 2.1, 19.719], [1.436, 2.149, 23.858], [10.138, 5.882, 18.137], [3.192, 3.445, 23.497], [9.164, 5.653, 15.204], [6.693, 3.452, 23.501], [8.742, 3.395, 19.57], [4.946, 9.843, 23.917], [3.068, 2.227, 19.809], [10.19, 7.444, 21.899], [3.09, 7.521, 19.643], [5.164, 3.482, 16.796], [1.451, 6.22, 20.232], [6.414, 2.003, 16.362], [4.761, 10.198, 18.24], [6.696, 10.172, 22.104], [8.449, 9.85, 23.915], [6.848, 2.456, 19.917], [3.196, 4.916, 22.105], [6.306, 4.16, 19.165], [10.152, 7.283, 19.708], [10.193, 10.171, 22.093], [3.006, 2.961, 15.071], [3.191, 2.195, 21.909], [6.483, 9.73, 19.186], [4.946, 0.786, 22.395], [10.196, 8.698, 23.483], [1.444, 0.783, 22.382], [10.185, 2.198, 21.903], [4.803, 6.378, 20.09], [0.675, 2.873, 17.916], [1.13, 8.371, 18.836], [8.444, 2.156, 23.866], [4.946, 6.034, 22.393], [4.5, 0.019, 11.285], [3.198, 8.697, 23.487], [6.706, 7.45, 21.908], [3.2, 7.443, 21.904], [3.198, 10.168, 22.096], [4.94, 4.595, 23.925], [2.955, 6.258, 18.082], [8.448, 6.14, 20.186], [1.446, 7.402, 23.852], [4.96, 1.402, 20.141], [8.224, 4.879, 18.307], [4.528, 4.15, 14.892], [8.456, 7.406, 23.865], [6.695, 4.922, 22.111], [6.815, 6.174, 17.845], [8.444, 0.79, 22.388], [1.445, 6.029, 22.386], [4.883, 5.267, 18.04], [4.939, 2.152, 23.87], [8.466, 0.99, 20.265], [4.951, 7.402, 23.863], [8.445, 4.6, 23.922], [10.195, 4.916, 22.101], [3.15, 9.279, 16.777], [6.701, 8.7, 23.493], [10.192, 3.446, 23.493], [1.447, 9.843, 23.907], [0.055, 8.063, 12.296], [6.689, 7.605, 19.562], [0.92, 0.561, 16.033], [1.348, 3.497, 20.178], [6.92, 1.522, 18.209], [7.28, 1.46, 12.185], [0.327, 6.435, 15.821], [8.335, 0.36, 16.386], [8.767, 8.503, 18.972], [9.736, 10.2, 15.22], [6.416, 3.033, 14.483], [1.976, 9.733, 11.631], [4.675, 5.885, 16.025], [1.249, 2.662, 15.962], [4.659, 8.028, 15.896], [10.28, 0.416, 18.459], [4.994, 8.065, 17.981], [8.008, 3.578, 16.663], [1.423, 6.358, 14.232], [8.319, 10.393, 18.451], [3.102, 1.143, 18.088], [6.44, 8.32, 14.935], [8.529, 3.881, 14.717]]}, "structure_after_r2SCAN": {"cell_angstrom": [10.5, 10.5, 29.0], "elements": "Si O Si O O O O O O Si O O O O Si Si O Si O Si O O O O Si O Si Si O O Si O O Si Si Si O O O Si O Si O O O Si Si Si Si O O O O O O O O O O O Si Si O O Si O O Si O O O O O O O Hf Hf O O Hf O O O Hf O O Hf O Hf O O Hf O Hf O O Hf Hf O O Hf O O Hf O O O O Hf Hf Hf O O O O O Hf O Hf O O O O O O O O Hf Hf O O O Hf Hf Hf O O O O O O Hf Hf O O Y O O O Y Zr O O Zr O O O Zr Zr O O O O Zr O O Zr", "tags": "00010100001101010001111001111001111101100101001000011001000111011110001111212111112121212121211111221211212122221112212222211211122122121222122211111111111111111111111", "positions_angstrom": [[9.522, 5.212, 6.297], [1.116, 10.161, 7.508], [8.882, 2.516, 6.291], [1.253, 4.292, 16.226], [2.77, 6.05, 5.465], [8.133, 7.338, 12.799], [8.828, 3.955, 5.514], [6.67, 3.954, 8.863], [2.35, 8.626, 5.583], [1.227, 9.735, 5.918], [10.022, 2.113, 14.647], [9.81, 5.461, 12.211], [7.623, 1.512, 6.024], [4.678, 8.25, 10.008], [9.323, 7.994, 6.237], [3.373, 4.423, 9.034], [2.025, 3.406, 5.203], [4.542, 7.228, 8.748], [2.175, 1.933, 7.253], [3.018, 0.275, 10.906], [8.577, 1.228, 10.523], [0.799, 1.792, 9.444], [2.529, 1.745, 11.408], [5.944, 7.46, 7.929], [6.15, 8.318, 6.549], [3.734, 7.446, 14.077], [9.4, 6.985, 11.884], [10.081, 8.029, 9.322], [2.861, 0.248, 9.294], [8.635, 5.38, 7.665], [1.447, 2.0, 5.796], [6.939, 9.793, 10.319], [6.001, 2.31, 10.827], [7.17, 8.477, 13.452], [9.483, 4.014, 11.56], [1.475, 2.722, 10.616], [1.71, 0.561, 5.075], [4.232, 3.094, 9.188], [3.691, 4.916, 13.271], [3.375, 7.465, 6.033], [9.518, 6.581, 5.455], [5.54, 9.243, 10.936], [7.717, 8.217, 6.129], [4.216, 5.773, 9.397], [3.365, 7.484, 7.659], [2.111, 4.739, 6.179], [1.52, 8.1, 11.39], [8.258, 4.146, 8.64], [6.875, 0.624, 7.19], [3.033, 4.495, 7.474], [9.944, 7.774, 7.743], [5.955, 8.694, 12.389], [0.335, 3.144, 11.66], [5.924, 9.937, 6.642], [8.842, 2.826, 7.888], [9.645, 9.513, 9.769], [4.935, 7.755, 5.578], [0.576, 4.932, 6.677], [10.242, 9.147, 5.549], [1.118, 7.838, 9.83], [8.334, 10.435, 9.644], [5.767, 2.68, 9.305], [5.98, 1.523, 8.182], [9.139, 7.082, 10.274], [2.865, 6.308, 13.342], [8.986, 4.249, 10.065], [8.088, 9.867, 13.556], [1.67, 0.915, 8.406], [10.326, 1.927, 5.919], [8.086, 10.448, 8.035], [2.092, 4.101, 9.995], [2.485, 6.907, 11.869], [3.277, 8.992, 19.246], [5.342, -0.334, 16.172], [1.414, 4.052, 23.663], [1.717, 9.632, 17.7], [8.419, 5.497, 22.133], [8.39, 3.301, 12.543], [1.473, 0.395, 20.001], [1.557, 4.257, 18.336], [10.093, 8.11, 15.706], [3.436, 3.389, 18.529], [6.662, 1.661, 21.657], [10.341, 1.578, 19.448], [1.407, 1.608, 23.6], [10.121, 5.398, 17.914], [3.163, 2.904, 23.239], [9.169, 5.202, 15.11], [6.664, 2.911, 23.243], [8.703, 2.847, 19.307], [4.917, 9.302, 23.659], [3.023, 1.726, 19.567], [10.161, 6.904, 21.642], [3.119, 7.016, 19.349], [5.179, 2.976, 16.505], [1.445, 5.708, 19.973], [6.377, 1.372, 16.09], [4.786, 9.778, 18.136], [6.667, 9.631, 21.846], [8.42, 9.309, 23.657], [6.818, 1.944, 19.667], [3.167, 4.375, 21.847], [6.293, 3.648, 18.926], [10.148, 6.789, 19.466], [10.164, 9.63, 21.836], [3.02, 2.556, 14.841], [3.162, 1.654, 21.652], [6.485, 9.184, 19.064], [4.917, 0.245, 22.137], [10.167, 8.158, 23.225], [1.415, 0.242, 22.125], [10.156, 1.658, 21.646], [4.781, 5.83, 19.857], [0.702, 2.351, 17.684], [1.117, 7.848, 18.563], [8.415, 1.616, 23.609], [4.917, 5.493, 22.136], [4.575, 0.011, 11.283], [3.168, 8.156, 23.23], [6.677, 6.909, 21.651], [3.17, 6.902, 21.647], [3.169, 9.627, 21.839], [4.911, 4.054, 23.667], [2.946, 5.728, 17.812], [8.435, 5.61, 19.938], [1.416, 6.861, 23.595], [4.907, 0.84, 19.932], [8.202, 4.383, 18.094], [4.552, 3.726, 14.634], [8.427, 6.865, 23.608], [6.666, 4.382, 21.854], [6.795, 5.663, 17.604], [8.415, 0.249, 22.131], [1.416, 5.488, 22.129], [4.876, 4.72, 17.753], [4.91, 1.611, 23.613], [8.422, 0.47, 19.998], [4.922, 6.862, 23.606], [8.416, 4.059, 23.664], [10.166, 4.375, 21.843], [3.068, 8.751, 16.56], [6.672, 8.159, 23.235], [10.162, 2.905, 23.235], [1.418, 9.302, 23.65], [0.118, 8.022, 12.259], [6.661, 7.057, 19.342], [0.952, 0.139, 15.832], [1.316, 2.98, 19.94], [6.647, 0.924, 18.006], [7.229, 1.37, 12.133], [0.294, 6.079, 15.726], [8.236, 0.034, 16.224], [8.748, 7.98, 18.721], [9.703, 9.887, 15.078], [6.451, 2.472, 14.235], [2.136, 9.586, 11.587], [4.716, 5.433, 15.787], [1.26, 2.219, 15.717], [4.707, 7.694, 15.739], [10.217, -0.105, 18.196], [4.928, 7.585, 17.851], [7.941, 3.02, 16.521], [1.475, 6.17, 14.201], [8.256, 9.86, 18.236], [3.118, 0.649, 17.861], [6.53, 7.993, 14.839], [8.545, 3.422, 14.641]]}, "run_times": ["melt and quench of 2 cells with the learned potential PET-MAD, 64 runs (167 atoms): 2,131 to 6,857 s each on 4 vCPUs (AMD EPYC, Intel Xeon).", "r²SCAN relaxation, 127 runs (167 atoms): 118 to 1,053 s each on 16 vCPUs (AMD EPYC, Intel Xeon).", "HSE06 single point, 4 runs (167 atoms): 379 to 1,100 s each on 16 vCPUs (AMD EPYC)."]}